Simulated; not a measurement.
{"formula": "BaSb2B2O7", "space_group": "R32", "property": "Seebeck coefficient against doping and temperature", "of": {"carriers": "holes"}, "method": {"name": "Boltzmann equation at a constant relaxation time, on HSE06's bands with spin–orbit coupling, as our own script fitted them to its levels and r²SCAN's", "program": "The DFT code and BoltzTraP2 26.3.1", "known_error": "In our only tests with gaps over 1 eV in r²SCAN, on three oxides and TiCoSb, whose gaps reach 2.2 eV, it fell short of all 14 measured coefficients, typically by a third."}, "notes": ["BoltzTraP2 interpolated the bands from 187 k-points that symmetry leaves distinct, and misses further points near the edges by about 1 meV.", "Each mass is that of one parabolic band with as many holes and the same conductivity or Seebeck coefficient.", "The values without an axis are for grains of all orientations side by side.", "While one sign of carrier conducts, the coefficient depends on how the relaxation time changes with energy, and not on its length. The second set of values has scattering in proportion to the density of states, which in doped crystals missed measurements by more, nearly always falling short, and sometimes had the wrong sign.", "The highest power factor is sought among the dopings of 10¹⁷ to 10²¹ per cm³ that give the coefficient the carriers' own sign, and leave the Fermi level within 0.5 eV of the gap.", "Doping only moves the Fermi level in the static crystal's bands, which is crude at 10²¹ per cm³. Phonon drag and polarons are left out, and whether the crystal can be so doped or so heated isn't calculated.", "The remaining notes are on the crystal's structure and ground state.", "The gap in r²SCAN is typically 20 to 30% too narrow, by our tests."], "values": {"net_doping_per_cm3": [1e+18, 1e+19, 1e+20, 1e+21], "seebeck_coefficient_microvolt_per_K": {"300 K": [520, 324, 145, 38], "600 K": [614, 416, 225, 72], "900 K": [668, 470, 275, 103]}, "seebeck_coefficient_with_scattering_by_density_of_states_microvolt_per_K": {"300 K": [462, 268, 97, 10], "600 K": [551, 353, 164, 23], "900 K": [603, 405, 211, 45]}, "seebeck_coefficient_by_axis_microvolt_per_K": {"a": {"300 K": [522, 325, 147, 43], "600 K": [619, 421, 231, 79], "900 K": [675, 477, 282, 111]}, "c": {"300 K": [515, 318, 137, 10], "600 K": [594, 396, 202, 33], "900 K": [636, 438, 241, 58]}}, "conductivity_over_relaxation_time_1e18_per_ohm_m_s": {"300 K": [0.022, 0.22, 2.0, 14], "600 K": [0.018, 0.18, 1.8, 12], "900 K": [0.015, 0.15, 1.5, 11]}, "conductivity_over_relaxation_time_by_axis_1e18_per_ohm_m_s": {"a": {"300 K": [0.025, 0.25, 2.4, 17], "600 K": [0.022, 0.22, 2.1, 16], "900 K": [0.019, 0.18, 1.8, 14]}, "c": {"300 K": [0.015, 0.15, 1.4, 6.2], "600 K": [0.012, 0.12, 1.1, 5.5], "900 K": [0.0087, 0.087, 0.82, 4.6]}}, "fermi_level_below_the_valence_band_top_eV": {"300 K": [-0.09, -0.03, 0.05, 0.23], "600 K": [-0.24, -0.12, 0.01, 0.22], "900 K": [-0.42, -0.24, -0.06, 0.19]}, "conductivity_mass_in_electron_masses": {"300 K": [1.3, 1.3, 1.4, 2.1], "600 K": [1.5, 1.5, 1.6, 2.3], "900 K": [1.8, 1.9, 1.9, 2.6]}, "seebeck_mass_in_electron_masses": {"300 K": [1.2, 1.2, 1.2, 1.3], "600 K": [1.3, 1.3, 1.3, 1.2], "900 K": [1.3, 1.3, 1.3, 1.2]}, "highest_power_factor_over_relaxation_time_1e10_W_per_m_K2_s": {"300 K": 4.3, "600 K": 10, "900 K": 15}, "doping_at_that_power_factor_per_cm3": {"300 K": 1e+20, "600 K": 3e+20, "900 K": 4e+20}, "seebeck_coefficient_at_that_power_factor_microvolt_per_K": {"300 K": 140, "600 K": 156, "900 K": 169}, "gap_of_these_bands_eV": 3.58}, "structure": {"cell": {"a": 5.102, "c": 22.035}, "sites": [["Ba", "3a", 0, 0, 0], ["Sb", "6c", 0, 0, 0.209], ["B", "6c", 0, 0, 0.4337], ["O", "3b", 0, 0, 0.5], ["O", "18f", 0.0282, 0.5672, 0.0749]], "relaxed_in": "r²SCAN", "starting_structure": "a calculated one, made by putting other elements into a structure from the Materials Project or the Crystallography Open Database and relaxing it with the learned potential PET-OMat"}, "ground_state": {"method": "r²SCAN", "program": "dft", "energy_above_hull_meV_per_atom": 8, "magnetic_order": "none"}, "notes_on_the_results": {"notes": ["The bands are r²SCAN's, corrected by a fit to HSE06's own levels at 48 k-points. Near the edges the fit misses a point that is left out of it by about 1 meV, on average.", "The bands have a gap of 3.58 eV, against a gap of 2.95 eV in r²SCAN with spin–orbit coupling.", "Within 0.3 eV of their top, the valence bands have maxima at Γ (one valley)."]}, "run_times": {"this_property": ["r²SCAN+SOC single point with band energies, 4 runs (12 atoms, 64 k-points): from 7 s (bands at 17 k-points) to 16 s (bands at 78 k-points) on 16 vCPUs (AMD EPYC), summing to 49 s.", "r²SCAN+SOC single point with band energies (12 atoms, 64 k-points, bands at 5 k-points): 18 s on 4 vCPUs (Intel Xeon).", "Gaussian-process model of a hybrid's correction to the bands, 3 runs: 1 to 2 s each on 4 vCPUs (AMD EPYC), summing to 4 s.", "HSE06+SOC single point with band energies, 2 runs (12 atoms, 25 k-points, light settings): 1.7 min (bands at 19 k-points) and 1.8 min (bands at 24 k-points) on 16 vCPUs (AMD EPYC).", "BoltzTraP2, band interpolation and Boltzmann transport (12 atoms, 10 bands, 187 irreducible k-points): 5 s on 4 vCPUs (AMD EPYC).", "BoltzTraP2, band interpolation and search for valleys (12 atoms, 10 bands, 187 irreducible k-points): 2 s on 4 vCPUs (AMD EPYC).", "Together these used 70 vCPU-minutes."]}}